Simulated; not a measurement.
{"subject": "Diffusion of one N adatom on Mg(0001)", "series": ["Adatoms on Mg(0001), in which the adatom changes", "N adatoms on metals' close-packed faces, in which the substrate's metal changes"], "substrate": "The cell has Mg₆₄ and one adatom, in 12.71 × 12.71 Å at 60°, and is 23.2 Å high. It was cut from the hcp crystal (a = 3.177 Å in r²SCAN+rVV10, and r²SCAN+rVV10's c/a of 1.618), with close-packed rows along x, and its lowest 32 atoms are held. The clean slab was relaxed in each semilocal method, also from one random shake, which found nothing lower by over 0.02 eV. No other reconstruction was tried, whatever the real face does.", "method": {"r²SCAN+rVV10": "Plane-wave PAW in the DFT code, with a cutoff of 510 eV (the middle of a smooth one), 3 × 3 k-points centred on Γ, Gaussian smearing of 0.15 eV extrapolated to zero, and a dipole correction. Sites and saddles were run without spin, unless a test of each found a lower magnetic state. Each site and saddle is converged to 0.03 eV/Å on DFT's own forces, and each saddle's DFT curvature along its path is negative or nearly zero, unless a doubt says otherwise. Forces had an SCF tolerance of 1e-6 eV an atom, which is looser than the default. Each energy had the default, and the program's search for lower electronic states.", "PBEsol": "Converged in the same way at its own lattice constant (-0.0%), with a cutoff of 510 eV. Its points began at r²SCAN+rVV10's, and it had no search of its own for other sites or paths.", "RPBE": "Converged in the same way at its own lattice constant (+1.7%), with a cutoff of 510 eV. Its points began at r²SCAN+rVV10's, and it had no search of its own for other sites or paths.", "search": "The learned potential PET-MAD-S v1.6.0 and then PET-OMat-S v1.0.0, corrected to this case's 15 r²SCAN+rVV10 points, proposed the structures. From 6 unlike places it found 2 sites and traced 3 paths between sites. Exchange with the surface's atoms isn't covered. Every energy here is DFT's, but which sites a saddle joins, and the stability of each point in other directions, rest on that corrected potential.", "left_out": "The energies have no zero-point or thermal part, and no spin–orbit coupling. The cell is neutral, and the surface has no defects but those named."}, "known_errors": ["Against 87 measured barriers on flat faces, mostly of metals, r²SCAN+rVV10's median error is 26% (0.08 eV), more often too high than too low, which misses our mark of 20%. Between cases that share an adatom or a substrate and differ by over 0.1 eV, it has the right order in 169 of 186 pairs, with a mean error of 47% of the mean difference. The measurements have errors too, and those of different laboratories sometimes differ severalfold. On the 67 that all three have, the median errors are 25% in r²SCAN+rVV10, 26% in PBEsol and 19% in RPBE.", "Against 26 measured adsorption energies of metal atoms, nearly all on metals, r²SCAN+rVV10's median error is 26% (0.53 eV; always guessing the measured median gives 15%), and it binds too strongly in 21. That misses our mark of 10%.", "A harder search from other starts, begun on another potential, was made for 24 random cases of this sort. It changed none of 31 barriers by over 0.03 eV, and 2 more had a value in only one of the searches. Rearranged structures are only met by chance, and it met one over 0.1 eV below the usual search's lowest in 1 of those cases. In one its lowest site was 1.6 eV (20%) higher.", "In 15 random cases on flat metals, two more layers with a finer k-mesh and more vacuum changed barriers by a mean of 0.01 eV (2% of their mean size) and at most 0.03 eV, and adsorption energies by a mean of 0.04 eV (1% or less of their mean size) and at most 0.14 eV. In 1 case the larger cell gave no barrier. In one more the two cells' lowest sites were unlike structures, 2.8 eV apart.", "In 11 random cases on flat metals, a wider cell changed barriers by a mean of 0.01 eV (3% of their mean size) and at most 0.07 eV, and adsorption energies by a mean of 0.04 eV (1% of their mean size) and at most 0.11 eV. In one more the two cells' lowest sites were unlike structures, 1.1 eV apart."], "meanings": "An adsorption energy is from the clean slab and the free atom, and is negative where the atom binds. A barrier for hopping is the highest saddle on the lowest route that was found from the adatom's lowest site to a copy of it, less that site's energy. A structure counts as rearranged, and not as a site, if an atom of the slab has left its place, or if the adatom lies over 2 Å below where it would touch the slab from above (by covalent radii).", "doubts": ["Some of these results are doubtful; see the notes after them."], "energies_eV": {"adsorption energy": {"r²SCAN+rVV10": -5.574, "PBEsol": -6.162, "RPBE": -5.418}, "adsorption energy in the rearranged structure": {"r²SCAN+rVV10": -6.075}}, "not_found": ["r²SCAN+rVV10 has no barrier for hopping in the easiest direction, as the paths that were tried lead down into a rearranged structure."], "agreement_between_methods": ["The adsorption energy spans 0.744 eV among these 3 methods, or 13% of their mean size.", "They agree on the sign of each energy that more than one of them gives."], "sites_and_saddles_in_r²SCAN+rVV10": {"lowest site": {"place": "an hcp hollow (above an atom of the second layer)", "nearest_neighbours_A": "3 Mg at 1.97, 1 Mg at 2.05", "height_over_the_clean_slab's_outermost_atom_A": -0.35, "most_displaced_atom_of_the_slab": "Mg, by 0.24 Å", "adatom's_Hirshfeld_moment_muB": 0.0, "change_in_the_work_function_eV": -0.1, "atoms_around_the_adatom_A": "N 0.00 0.00 0.00; Mg 0.00 1.93 0.37; Mg 1.67 -0.97 0.36; Mg -1.67 -0.97 0.37; Mg 0.00 0.00 -2.05; Mg 3.25 1.88 0.26; Mg 0.00 -3.75 0.26; Mg -3.25 1.88 0.26; Mg 1.61 2.78 -2.32; Mg 1.60 -2.78 -2.32; Mg 3.21 0.00 -2.32; Mg -1.61 -2.78 -2.32; Mg -1.61 2.78 -2.32; Mg -3.21 0.00 -2.32"}, "other site 1": {"energy_over_the_lowest_site_eV": 0.181, "nearest_neighbours_A": "2 Mg at 1.99, 1 Mg at 2.13, 1 Mg at 2.15, 1 Mg at 2.25", "height_over_the_clean_slab's_outermost_atom_A": -0.23, "most_displaced_atom_of_the_slab": "Mg, by 0.86 Å", "adatom's_Hirshfeld_moment_muB": 0.0, "change_in_the_work_function_eV": -0.1, "atoms_around_the_adatom_A": "N 0.00 0.00 0.00; Mg 1.96 -0.19 0.29; Mg -1.96 -0.19 0.29; Mg 0.00 2.11 0.23; Mg 0.00 0.35 -2.12; Mg 0.00 -2.25 0.03; Mg -1.69 -2.22 -2.51; Mg 1.69 -2.22 -2.51; Mg -3.23 0.60 -2.46; Mg 3.23 0.60 -2.46; Mg -3.29 2.53 0.17; Mg 3.29 2.53 0.17"}, "rearranged structure": {"energy_over_the_lowest_site_eV": -0.501, "place": "beneath the surface", "nearest_neighbours_A": "3 Mg at 2.14, 3 Mg at 2.17", "height_over_the_clean_slab's_outermost_atom_A": -1.32, "most_displaced_atom_of_the_slab": "Mg, by 0.15 Å", "adatom's_Hirshfeld_moment_muB": 0.0, "change_in_the_work_function_eV": -0.01, "atoms_around_the_adatom_A": "N 0.00 0.00 0.00; Mg -1.54 0.89 1.19; Mg 1.54 0.89 1.18; Mg 0.00 -1.78 1.19; Mg -1.52 -0.88 -1.27; Mg 1.52 -0.88 -1.27; Mg 0.00 1.76 -1.27; Mg 0.00 3.73 1.37; Mg 3.23 -1.87 1.37; Mg -3.23 -1.87 1.37; Mg 3.24 1.87 -1.37; Mg -3.24 1.87 -1.37; Mg 0.00 -3.74 -1.37"}}, "clean_surface": {"work_function_eV": {"r²SCAN+rVV10": 3.96, "PBEsol": 3.86, "RPBE": 3.73}}, "free_atom": {"moment_muB": {"r²SCAN+rVV10": 3.0, "PBEsol": 3.0, "RPBE": 3.0}}, "notes_on_the_results": {"doubts": ["The search met a structure in which the atom has gone beneath the surface, or displaced or reacted with its atoms, and which is 0.50 eV lower in r²SCAN+rVV10. So any barriers are those of a metastable adatom, and the barrier to that structure, which wasn't calculated, may be lower."]}, "run_times": ["r²SCAN+rVV10 relaxation of a bulk metal in the DFT code (2 atoms): 15 s on 8 vCPUs (AMD EPYC).", "r²SCAN+rVV10 relaxation of a clean slab (64 atoms): 142 s on 16 vCPUs (AMD EPYC).", "search for sites and paths on the learned potential PET-MAD-S v1.6.0 (65 atoms): 125 s on 8 vCPUs (Intel Xeon).", "r²SCAN+rVV10 single points that steer the search in the DFT code, 3 runs (65 atoms): 9 to 14 s each on one H100.", "search for sites and paths on the learned potential PET-OMat-S v1.0.0, corrected to the DFT points so far, 3 runs (65 atoms): 104 to 524 s each on 8 vCPUs (AMD EPYC, Intel Xeon).", "r²SCAN+rVV10 points that settle a minimum, and its search for lower states, in the DFT code, 3 runs (65 atoms): 24 to 27 s each on one H100.", "r²SCAN+rVV10 points that settle a saddle, and its search for lower states, in the DFT code (65 atoms): 68 s on one H100.", "r²SCAN+rVV10 single point of a clean slab, with the search for lower states, in the DFT code (64 atoms): 244 s on 16 vCPUs (AMD EPYC).", "r²SCAN+rVV10 states of a free atom in the DFT code (1 atoms): 41 s on 8 vCPUs (AMD EPYC).", "PBEsol relaxation of a bulk metal in the DFT code (2 atoms): 7 s on 8 vCPUs (AMD EPYC).", "PBEsol relaxation of a clean slab, 2 runs (64 atoms): 26 to 138 s each on 16 vCPUs (AMD EPYC, Intel Xeon).", "PBEsol single point of a clean slab, with the search for lower states, in the DFT code (64 atoms): 16 s on one H100.", "PBEsol states of a free atom in the DFT code (1 atoms): 15 s on 8 vCPUs (AMD EPYC).", "PBEsol points that settle a minimum, and its search for lower states, in the DFT code (65 atoms): 23 s on one H100.", "RPBE relaxation of a bulk metal in the DFT code (2 atoms): 7 s on 8 vCPUs (AMD EPYC).", "RPBE relaxation of a clean slab, 2 runs (64 atoms): 17 to 274 s each on 16 vCPUs (AMD EPYC, Intel Xeon).", "RPBE single point of a clean slab, with the search for lower states, in the DFT code (64 atoms): 19 s on one H100.", "RPBE states of a free atom in the DFT code (1 atoms): 16 s on 8 vCPUs (AMD EPYC).", "RPBE points that settle a minimum, and its search for lower states, in the DFT code (65 atoms): 47 s on one H100."]}